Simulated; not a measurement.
{"material": "amorphous SiO₂/largely crystalline HfO₂ with an oxide layer of 75% Be and 25% Ce", "family": "dipole layers between amorphous silica and largely crystalline hafnia", "design": {"dopant": "Be", "codopant": "Ce", "share": 25}, "added_cations_1e14_per_cm2": {"Be": 5.44, "Ce": 1.81}, "method": "Learned potentials made this structure. NEP89 quenched the two films, and PET-MAD relaxed them, and then, with every mass set to 25 u, melted the middle of the stack at 5000 K, held it at 3200 K for 4.5 ps, cooled it to 1400 K in 9 ps and then to 100 K, and relaxed it. r²SCAN at 500 eV (PAW, Γ point, dipole correction) then relaxed it for up to 12 steps, towards 0.12 eV/Å. Atoms tagged 0 stayed where the potentials put them, and those tagged 2 moved as one body. The undoped stacks' and crystalline oxides' values were calculated beforehand in the DFT code, with the same PAW files. A threshold shift is the vacuum step of a blank, which is the same stack with a layer of HfO₂, less this stack's.", "check_against_measurements": "This method missed its check: for six elements, differences between mean shifts were 0.32 V off, where 0.25 was allowed and predicting no change gives 0.44. That supports a large change's direction, and not its size. The other quantities are unchecked. No measured shift was compared for Be. No measured shift was compared for Ce.", "limits": "There is no silicon channel, gate metal or fixed charge, and the layer was put at the interface by hand. The potentials have no explicit long-range electrostatics. PET-MAD's energies favour large dipoles more than r²SCAN's do, so it probably exaggerates differences between layers. The slab's free faces can set its gap. The melt's height is fixed by an assumed volume for each oxide, which the added thickness mostly repeats.", "note": "This is one small glass. Its step scatters from glass to glass by 0.6 to 1.2 V, depending on the layer, so only the mean of many is a prediction. A state's shares are as the DFT code divides it among the atoms, and another division would give other shares.", "zero_of_the_shifts": "The blank only adds HfO₂ to HfO₂, which should shift nothing, yet its vacuum step lies 0.26 ± 0.05 V from that of the stack with no layer, for an unknown cause. So the zero of these shifts is unsure by about that much, and those from the blank were mostly more negative than the measured ones. This layer's mean shift is negative from the blank and positive from the stack with no layer, so the calculation doesn't show which way it moves a threshold.", "threshold_shift_of_all_cells_V": {"mean": -0.1, "standard_error": 0.067, "cells": 124, "mean_from_the_stack_with_no_layer": 0.153}, "r2SCAN": {"vacuum_step_hafnia_less_silica_eV": -1.215, "slab_gap_eV": 0.934, "highest_filled_state_shares": {"O": 0.94, "Si": 0.03, "Hf": 0.0, "Be": 0.02, "Ce": 0.01}, "lowest_empty_state_shares": {"O": 0.04, "Si": 0.0, "Hf": 0.0, "Be": 0.0, "Ce": 0.96}, "threshold_shift_V": 0.441, "largest_force_left_eV_per_angstrom": 0.088, "dopants": {"Be": {"effective_coordination_number": 3.3, "oxygen_bond_angstrom": 1.593, "share_of_its_oxygens_on_Si": 0.44, "share_of_its_oxygens_on_Hf": 0.67}, "Ce": {"effective_coordination_number": 4.49, "oxygen_bond_angstrom": 2.201, "share_of_its_oxygens_on_Si": 0.64, "share_of_its_oxygens_on_Hf": 0.55}}, "Si_O_Si_bridges": 41, "oxygens_on_one_Si": 14, "O_O_bonds": 0}, "structure_from_the_learned_potentials": {"cell_angstrom": [10.5, 10.5, 28.0], "elements": "O O O O O O Si O O O O Si O Si O O O O O O Si Si O O O Si O O Si Si O O Si O O O Si Si O O O Si O Si O Si O O O O O Si Si Si O O Si Si O Si O Si O Si O O O Si O O O Si O O O Hf O O O Hf Hf Hf O O O Hf Hf O O O O O O O O O O O Hf O O Hf O Hf O Hf O O Hf Hf O O Hf O O Hf Hf Hf O O O O O Hf Hf Hf O O O O O O Hf O O O Hf Hf O O Hf Hf O O O O O O O Be O Be Be Be O O O Be Ce Be O Ce", "tags": "100011010110110101000100011010111101001101001011100110001101101100100010121122221211212212122221111112212112212121122112222121111212211211122212111111111111111111", "positions_angstrom": [[7.943, 3.96, 12.273], [0.661, 9.747, 8.133], [6.392, 0.08, 5.868], [7.056, 6.276, 7.758], [9.251, 1.697, 11.937], [6.659, 4.424, 9.748], [3.548, 4.322, 8.38], [1.965, 1.954, 13.141], [1.014, 5.761, 5.51], [2.2, 8.577, 9.972], [5.511, 0.434, 13.19], [2.032, 4.522, 5.809], [3.432, 9.571, 12.125], [6.685, 9.512, 9.908], [0.21, 8.219, 6.015], [8.845, 2.153, 9.421], [8.786, 9.761, 6.858], [3.564, 5.425, 9.54], [6.623, 9.384, 8.282], [3.448, 2.837, 9.027], [7.683, 5.137, 8.688], [4.589, 0.25, 11.849], [4.848, 4.446, 7.41], [6.923, 8.059, 5.932], [3.56, 4.6, 5.157], [10.274, 6.408, 9.55], [5.469, 4.209, 12.189], [0.083, 6.417, 7.921], [1.648, 9.994, 9.398], [8.781, 2.547, 7.882], [6.859, 8.136, 10.742], [10.25, 3.727, 13.426], [2.429, 8.364, 11.555], [3.977, 1.739, 11.639], [0.452, 0.403, 5.754], [2.666, 4.065, 11.536], [10.4, 6.648, 6.311], [6.131, 1.59, 6.435], [0.992, 5.511, 10.21], [10.151, 6.445, 12.981], [1.228, 3.154, 5.36], [8.904, 2.916, 13.053], [7.602, 1.926, 6.994], [0.953, 1.858, 6.321], [10.14, 7.711, 10.455], [5.069, 4.354, 5.804], [8.823, 5.694, 9.691], [5.382, 10.264, 10.521], [6.783, 2.137, 10.997], [2.431, 1.623, 6.93], [10.278, 2.245, 7.375], [3.167, 2.873, 12.477], [8.201, 1.426, 10.673], [3.51, 1.493, 8.123], [5.62, 2.829, 5.483], [5.017, 1.381, 7.589], [7.3, 7.867, 12.296], [6.651, 3.756, 11.228], [8.871, 6.285, 5.825], [2.503, 5.484, 10.769], [0.978, 0.29, 10.66], [7.275, 6.494, 6.166], [7.326, 6.32, 12.641], [0.384, 5.236, 13.733], [2.263, 4.556, 7.421], [8.531, 4.134, 7.75], [7.994, 10.385, 10.345], [10.399, 9.663, 6.687], [6.222, 5.468, 5.411], [3.064, 0.186, 8.932], [8.944, 0.929, 17.381], [7.186, 9.444, 6.747], [4.015, 8.875, 17.953], [3.962, 10.216, 22.831], [5.596, 6.159, 17.43], [7.616, 5.44, 17.442], [9.198, 2.57, 20.829], [7.458, 7.776, 22.785], [7.464, 10.219, 22.834], [5.709, 3.818, 22.413], [5.618, 2.612, 18.732], [7.461, 1.159, 21.308], [9.12, 3.932, 17.155], [7.417, 1.343, 19.241], [3.96, 2.524, 22.78], [4.959, 10.13, 16.635], [3.964, 6.404, 21.307], [9.211, 0.04, 21.02], [6.068, 8.341, 13.32], [3.959, 4.967, 22.839], [10.469, 5.562, 15.266], [2.204, 2.564, 20.828], [0.464, 4.963, 22.843], [9.206, 7.818, 20.828], [5.713, 0.041, 21.016], [4.017, 6.608, 19.239], [1.641, 6.463, 17.911], [10.02, 9.097, 15.765], [6.281, 5.152, 13.898], [7.382, 6.638, 19.158], [1.828, 3.61, 16.568], [5.714, 9.069, 22.406], [5.707, 2.567, 20.825], [5.791, 7.772, 18.722], [7.459, 4.968, 22.843], [2.376, 2.106, 15.304], [8.742, 8.536, 12.726], [0.454, 2.521, 22.784], [9.208, 3.818, 22.418], [0.371, 5.093, 17.211], [5.713, 5.288, 21.023], [6.596, 10.255, 15.329], [7.461, 6.407, 21.313], [6.551, 9.499, 17.915], [4.553, 6.141, 14.195], [2.215, 9.066, 22.406], [0.465, 6.401, 21.311], [0.25, 0.095, 16.995], [3.67, 3.479, 13.942], [2.22, 7.813, 20.821], [7.454, 2.525, 22.786], [3.968, 7.774, 22.779], [9.213, 5.291, 21.031], [2.349, 8.047, 18.716], [3.961, 1.155, 21.306], [2.159, 2.61, 18.588], [0.531, 3.912, 18.88], [7.195, 3.87, 18.699], [3.934, 1.46, 19.18], [0.47, 7.772, 22.778], [4.191, 1.238, 15.494], [2.213, 5.286, 21.021], [9.212, 9.07, 22.411], [2.082, 1.15, 17.145], [0.418, 1.421, 19.084], [0.462, 10.213, 22.836], [9.16, 2.595, 18.679], [6.263, 1.747, 14.914], [4.531, 8.889, 15.099], [2.209, 0.038, 21.017], [0.46, 1.153, 21.31], [2.21, 3.817, 22.413], [2.906, 6.812, 11.659], [5.714, 7.816, 20.821], [1.072, 8.62, 12.459], [8.139, 2.098, 14.19], [9.308, 6.54, 17.261], [4.093, 3.945, 18.37], [0.935, 9.243, 18.229], [4.876, 7.674, 14.238], [6.171, 1.46, 17.081], [5.767, 9.653, 14.137], [3.378, 5.073, 14.014], [4.444, 5.445, 18.234], [1.953, 5.32, 13.749], [6.215, 3.688, 15.234], [0.826, 0.766, 15.012], [10.094, 7.727, 12.013], [9.134, 7.439, 15.101], [7.411, 0.467, 17.873], [7.424, 6.102, 15.409], [0.561, 0.254, 12.789]]}, "structure_after_r2SCAN": {"cell_angstrom": [10.5, 10.5, 28.0], "elements": "O O O O O O Si O O O O Si O Si O O O O O O Si Si O O O Si O O Si Si O O Si O O O Si Si O O O Si O Si O Si O O O O O Si Si Si O O Si Si O Si O Si O Si O O O Si O O O Si O O O Hf O O O Hf Hf Hf O O O Hf Hf O O O O O O O O O O O Hf O O Hf O Hf O Hf O O Hf Hf O O Hf O O Hf Hf Hf O O O O O Hf Hf Hf O O O O O O Hf O O O Hf Hf O O Hf Hf O O O O O O O Be O Be Be Be O O O Be Ce Be O Ce", "tags": "100011010110110101000100011010111101001101001011100110001101101100100010121122221211212212122221111112212112212121122112222121111212211211122212111111111111111111", "positions_angstrom": [[7.863, 3.805, 12.181], [0.661, 9.747, 8.133], [6.392, 0.08, 5.868], [7.056, 6.276, 7.758], [9.155, 1.54, 11.89], [6.64, 4.383, 9.703], [3.548, 4.322, 8.38], [1.907, 1.838, 13.006], [1.014, 5.761, 5.51], [2.191, 8.53, 9.934], [5.447, 0.324, 13.093], [2.032, 4.522, 5.809], [3.332, 9.523, 12.09], [6.643, 9.397, 9.891], [0.21, 8.219, 6.015], [8.841, 2.059, 9.395], [8.786, 9.761, 6.858], [3.561, 5.425, 9.541], [6.623, 9.384, 8.282], [3.448, 2.837, 9.027], [7.683, 5.137, 8.688], [4.512, 0.158, 11.77], [4.848, 4.446, 7.41], [6.923, 8.059, 5.932], [3.56, 4.6, 5.157], [10.258, 6.387, 9.531], [5.361, 3.984, 12.09], [0.083, 6.417, 7.921], [1.666, 9.959, 9.369], [8.781, 2.547, 7.882], [6.792, 7.97, 10.628], [10.177, 3.554, 13.293], [2.358, 8.301, 11.524], [3.922, 1.649, 11.536], [0.452, 0.403, 5.754], [2.607, 4.005, 11.48], [10.4, 6.648, 6.311], [6.131, 1.59, 6.435], [0.97, 5.49, 10.187], [10.036, 6.284, 12.818], [1.228, 3.154, 5.36], [8.802, 2.769, 12.984], [7.602, 1.926, 6.994], [0.953, 1.858, 6.321], [10.104, 7.709, 10.4], [5.069, 4.354, 5.804], [8.816, 5.662, 9.706], [5.32, 10.119, 10.481], [6.71, 2.016, 10.85], [2.431, 1.623, 6.93], [10.278, 2.245, 7.375], [3.122, 2.784, 12.376], [8.139, 1.307, 10.6], [3.51, 1.493, 8.123], [5.62, 2.829, 5.483], [5.017, 1.381, 7.589], [7.161, 7.666, 12.191], [6.583, 3.626, 11.133], [8.871, 6.285, 5.825], [2.475, 5.446, 10.748], [0.965, 0.248, 10.62], [7.275, 6.494, 6.166], [7.127, 6.117, 12.528], [0.246, 5.088, 13.602], [2.263, 4.556, 7.421], [8.531, 4.134, 7.75], [7.953, 10.252, 10.358], [10.399, 9.663, 6.687], [6.222, 5.468, 5.411], [3.064, 0.186, 8.932], [8.674, 0.655, 17.172], [7.186, 9.444, 6.747], [3.749, 8.594, 17.712], [3.664, 9.914, 22.601], [5.298, 5.86, 17.2], [7.326, 5.152, 17.213], [8.9, 2.267, 20.599], [7.16, 7.474, 22.555], [7.166, 9.916, 22.604], [5.411, 3.515, 22.183], [5.342, 2.349, 18.539], [7.162, 0.856, 21.078], [8.841, 3.655, 16.923], [7.139, 1.051, 19.034], [3.661, 2.221, 22.55], [4.709, 9.915, 16.462], [3.666, 6.101, 21.078], [8.913, -0.263, 20.79], [5.922, 8.19, 13.169], [3.66, 4.664, 22.609], [10.229, 5.362, 15.108], [1.906, 2.261, 20.598], [0.166, 4.661, 22.613], [8.908, 7.515, 20.598], [5.415, -0.262, 20.786], [3.728, 6.321, 19.008], [1.333, 6.2, 17.747], [9.872, 8.928, 15.558], [6.088, 4.957, 13.815], [7.082, 6.344, 18.924], [1.585, 3.407, 16.406], [5.415, 8.766, 22.176], [5.409, 2.264, 20.595], [5.503, 7.484, 18.495], [7.161, 4.666, 22.613], [2.226, 1.961, 15.145], [8.592, 8.33, 12.647], [0.156, 2.219, 22.554], [8.91, 3.516, 22.188], [0.084, 4.82, 17.042], [5.414, 4.985, 20.794], [6.427, 10.047, 15.209], [7.163, 6.104, 21.083], [6.28, 9.23, 17.733], [4.401, 5.996, 14.072], [1.916, 8.763, 22.176], [0.167, 6.098, 21.081], [0.034, -0.1, 16.835], [3.566, 3.381, 13.867], [1.922, 7.51, 20.591], [7.155, 2.223, 22.556], [3.67, 7.472, 22.549], [8.914, 4.989, 20.801], [2.09, 7.776, 18.502], [3.662, 0.852, 21.076], [1.899, 2.358, 18.398], [0.219, 3.623, 18.692], [6.93, 3.581, 18.496], [3.66, 1.169, 18.947], [0.171, 7.469, 22.548], [4.014, 1.066, 15.32], [1.914, 4.983, 20.791], [8.914, 8.768, 22.181], [1.882, 0.925, 16.927], [0.145, 1.126, 18.821], [0.164, 9.91, 22.607], [8.859, 2.325, 18.456], [6.145, 1.555, 14.829], [4.332, 8.735, 14.883], [1.911, -0.265, 20.787], [0.162, 0.851, 21.08], [1.912, 3.515, 22.184], [2.866, 6.764, 11.654], [5.415, 7.514, 20.591], [0.991, 8.531, 12.417], [8.023, 1.971, 14.12], [9.027, 6.267, 17.092], [3.8, 3.671, 18.175], [0.711, 9.002, 18.0], [4.719, 7.52, 14.05], [5.943, 1.208, 16.92], [5.627, 9.496, 13.999], [3.227, 4.958, 13.947], [4.148, 5.168, 18.002], [1.806, 5.215, 13.701], [6.096, 3.518, 15.201], [0.623, 0.658, 14.81], [9.964, 7.611, 11.944], [8.943, 7.253, 14.976], [7.152, 0.181, 17.68], [7.175, 5.988, 15.257], [0.481, 0.157, 12.692]]}, "run_times": ["melt and quench of 2 cells with the learned potential PET-MAD, 64 runs (162 atoms): 1,854 to 4,591 s each on 4 vCPUs (AMD EPYC, Intel Xeon).", "r²SCAN relaxation, 128 runs (162 atoms): 320 to 6,192 s each on 16 vCPUs (AMD EPYC, Intel Xeon).", "HSE06 single point, 4 runs (162 atoms): 455 to 1,738 s each on 16 vCPUs (AMD EPYC, Intel Xeon)."]}